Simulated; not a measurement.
{"material": "amorphous SiO₂/largely crystalline HfO₂ with an oxide layer of 50% Sr and 50% Ta", "family": "dipole layers between amorphous silica and largely crystalline hafnia", "design": {"dopant": "Ta", "codopant": "Sr", "share": 50}, "added_cations_1e14_per_cm2": {"Sr": 3.63, "Ta": 3.63}, "method": "Learned potentials made this structure. NEP89 quenched the two films, and PET-MAD relaxed them, and then, with every mass set to 25 u, melted the middle of the stack at 5000 K, held it at 3200 K for 4.5 ps, cooled it to 1400 K in 9 ps and then to 100 K, and relaxed it. r²SCAN at 500 eV (PAW, Γ point, dipole correction) then relaxed it for up to 12 steps, towards 0.12 eV/Å. Atoms tagged 0 stayed where the potentials put them, and those tagged 2 moved as one body. The undoped stacks' and crystalline oxides' values were calculated beforehand in the DFT code, with the same PAW files. A threshold shift is the vacuum step of a blank, which is the same stack with a layer of HfO₂, less this stack's.", "check_against_measurements": "This method missed its check: for six elements, differences between mean shifts were 0.32 V off, where 0.25 was allowed and predicting no change gives 0.44. That supports a large change's direction, and not its size. The other quantities are unchecked. Measured with Sr alone, in other stacks: the most negative of five caps of unknown dose (Kirsch et al., Applied Physics Letters, 2008), whose shifts were 0.25 to 0.6 V in size (Sivasubramani et al., VLSI Symposium 2007).", "limits": "There is no silicon channel, gate metal or fixed charge, and the layer was put at the interface by hand. The potentials have no explicit long-range electrostatics. PET-MAD's energies favour large dipoles more than r²SCAN's do, so it probably exaggerates differences between layers. The slab's free faces can set its gap. The melt's height is fixed by an assumed volume for each oxide, which the added thickness mostly repeats.", "note": "This is one small glass. Its step scatters from glass to glass by 0.6 to 1.2 V, depending on the layer, so only the mean of many is a prediction. A state's shares are as the DFT code divides it among the atoms, and another division would give other shares.", "zero_of_the_shifts": "The blank only adds HfO₂ to HfO₂, which should shift nothing, yet its vacuum step lies 0.26 ± 0.05 V from that of the stack with no layer, for an unknown cause. So the zero of these shifts is unsure by about that much, and those from the blank were mostly more negative than the measured ones.", "threshold_shift_of_all_cells_V": {"mean": -0.627, "standard_error": 0.074, "cells": 128, "mean_from_the_stack_with_no_layer": -0.362}, "r2SCAN": {"vacuum_step_hafnia_less_silica_eV": -1.661, "slab_gap_eV": 3.896, "highest_filled_state_shares": {"Si": 0.04, "O": 0.93, "Hf": 0.0, "Ta": 0.0, "Sr": 0.03}, "lowest_empty_state_shares": {"Si": 0.01, "O": 0.42, "Hf": 0.44, "Ta": 0.12, "Sr": 0.01}, "threshold_shift_V": -0.256, "largest_force_left_eV_per_angstrom": 0.118, "dopants": {"Sr": {"effective_coordination_number": 5.65, "oxygen_bond_angstrom": 2.505, "share_of_its_oxygens_on_Si": 0.48, "share_of_its_oxygens_on_Hf": 0.57}, "Ta": {"effective_coordination_number": 4.9, "oxygen_bond_angstrom": 1.927, "share_of_its_oxygens_on_Si": 0.59, "share_of_its_oxygens_on_Hf": 0.12}}, "Si_O_Si_bridges": 37, "oxygens_on_one_Si": 22, "O_O_bonds": 0}, "structure_from_the_learned_potentials": {"cell_angstrom": [10.5, 10.5, 29.0], "elements": "Si Si O O Si O Si O O O O O Si O O O Si O O O O Si O O Si O O O O O Si O O O O O O Si O O Si O O O Si O O O O O O Si O Si O O O Si O Si Si O Si Si Si Si Si O Si O Si O O O O Hf O Hf O O Hf O O Hf Hf Hf O Hf Hf O Hf O O O O O O O O Hf Hf O O O Hf Hf O Hf O O O O O Hf O O Hf Hf O O O Hf O O O O O Hf O O O Hf Hf O O O O Hf Hf Hf O O O O O O O O Ta O Ta O Ta O O O Sr O O Ta O Sr Sr O Sr O", "tags": "1110110010101001010011110011100110001110111001110010000001111010000001102221222211111211211112222121222122122211211222111121112111222122112121211111111111111111111111", "positions_angstrom": [[9.816, 8.82, 11.024], [6.841, 0.067, 17.661], [9.676, 7.759, 9.819], [8.092, 8.083, 7.657], [0.137, 2.54, 8.926], [5.57, 9.787, 13.2], [3.524, 4.917, 7.683], [3.116, 3.634, 6.738], [2.618, 0.842, 10.166], [4.098, 6.416, 5.191], [5.822, 4.963, 9.924], [0.769, 2.7, 5.762], [1.86, 0.203, 11.436], [2.774, 8.664, 6.161], [2.64, 6.227, 7.324], [7.494, 1.622, 9.721], [5.498, 5.743, 5.823], [0.241, 3.507, 10.207], [1.29, 6.825, 5.235], [4.812, 10.078, 5.755], [2.184, 7.127, 12.955], [4.365, 4.589, 10.501], [8.463, 6.037, 13.72], [1.254, 1.543, 12.149], [6.309, 0.128, 5.949], [5.06, 5.32, 7.33], [7.559, 8.688, 14.459], [4.458, 3.444, 11.605], [3.407, 4.425, 9.206], [6.863, 2.955, 7.392], [2.055, 2.389, 6.718], [4.996, 1.804, 8.937], [4.89, 0.066, 10.844], [10.346, 6.828, 7.576], [1.585, 2.335, 8.276], [8.13, 5.674, 8.67], [0.446, 1.152, 15.95], [8.788, 1.048, 10.493], [9.073, 2.042, 11.748], [6.619, 6.899, 5.767], [0.565, 2.715, 15.452], [10.048, 1.127, 9.466], [7.007, 7.233, 10.506], [3.594, 10.123, 8.19], [2.75, 7.057, 5.93], [8.066, 4.915, 11.317], [3.563, 5.818, 11.311], [4.632, 1.666, 13.4], [6.418, 1.572, 5.19], [9.166, 7.465, 5.335], [8.686, 10.001, 10.919], [3.431, 10.082, 6.584], [10.021, 4.987, 5.825], [7.791, 7.989, 6.05], [2.642, 0.963, 6.22], [6.151, 4.342, 5.216], [6.517, 0.387, 7.534], [2.566, 5.586, 12.607], [0.798, 9.565, 11.065], [4.057, 0.59, 9.47], [4.566, 0.316, 12.49], [9.66, 3.036, 7.745], [7.251, 5.733, 10.091], [9.029, 7.041, 8.496], [10.364, 6.546, 5.965], [6.956, 3.012, 5.759], [6.589, 1.735, 8.42], [8.534, 3.008, 5.363], [9.867, 3.431, 6.17], [9.261, 7.043, 15.972], [7.464, 5.093, 12.821], [7.341, 9.453, 5.497], [5.829, 7.3, 23.804], [8.221, 9.048, 21.797], [3.021, 0.299, 23.751], [3.159, 4.785, 16.114], [5.5, 2.049, 21.993], [9.638, 0.296, 22.282], [5.828, 0.3, 23.804], [2.971, 9.05, 21.794], [10.424, 0.526, 17.77], [5.918, 5.578, 12.792], [6.902, 3.744, 19.877], [2.904, 2.174, 19.653], [0.238, 3.792, 18.491], [6.972, 9.048, 23.381], [10.325, 3.75, 16.417], [5.477, 3.795, 18.437], [4.387, 7.299, 22.277], [4.269, 3.835, 20.117], [2.742, 8.916, 19.567], [3.816, 8.552, 18.007], [3.601, 9.524, 15.276], [5.5, 5.548, 21.992], [2.971, 2.05, 21.795], [0.579, 0.296, 23.807], [2.971, 5.552, 21.795], [3.951, 2.537, 17.964], [8.269, 3.8, 23.756], [8.095, 5.554, 19.614], [1.724, 5.546, 23.382], [5.828, 3.8, 23.806], [0.249, 9.048, 21.994], [4.916, 3.822, 15.69], [6.974, 5.548, 23.382], [1.724, 2.047, 23.382], [2.5, 6.729, 15.821], [6.973, 2.048, 23.382], [0.579, 3.797, 23.81], [3.019, 3.799, 23.75], [6.922, 7.254, 19.696], [4.254, 5.501, 17.994], [8.22, 2.05, 21.798], [5.385, 7.346, 18.34], [0.636, 8.506, 14.772], [3.02, 7.3, 23.753], [9.636, 7.297, 22.282], [4.388, 3.8, 22.278], [3.602, 0.306, 20.054], [9.42, 3.757, 20.189], [6.777, 5.334, 17.964], [2.809, 5.552, 19.625], [0.248, 5.547, 21.995], [5.995, 7.685, 16.447], [4.208, 7.219, 20.152], [9.369, 7.387, 20.079], [0.248, 2.047, 21.997], [5.123, 3.728, 13.53], [1.67, 3.888, 20.011], [1.066, 9.547, 18.448], [0.58, 7.297, 23.807], [1.725, 9.046, 23.381], [9.636, 3.797, 22.283], [9.314, 2.23, 18.154], [8.27, 7.299, 23.757], [8.27, 0.298, 23.755], [9.123, 0.279, 20.125], [8.171, 8.921, 19.732], [4.388, 0.3, 22.279], [8.146, 2.147, 19.731], [5.499, 9.05, 21.991], [7.2, 3.73, 13.702], [8.22, 5.551, 21.797], [1.687, 7.148, 19.627], [4.534, 7.576, 14.15], [3.384, 4.916, 13.878], [6.351, 9.472, 18.78], [1.287, 4.645, 12.332], [9.165, 7.775, 14.286], [9.68, 8.12, 12.456], [2.498, 8.104, 14.584], [2.155, 3.121, 15.518], [0.187, 3.041, 12.097], [6.025, 10.473, 16.262], [3.001, 10.16, 12.508], [10.399, 2.974, 13.995], [3.826, 1.316, 15.9], [6.683, 1.6, 18.298], [1.823, 4.97, 17.742], [5.622, 8.837, 15.02], [8.468, 10.08, 17.686], [8.218, 4.874, 15.991], [0.55, 7.209, 17.489], [1.272, 1.827, 18.551], [5.15, 7.773, 11.697], [9.508, 5.396, 18.251]]}, "structure_after_r2SCAN": {"cell_angstrom": [10.5, 10.5, 29.0], "elements": "Si Si O O Si O Si O O O O O Si O O O Si O O O O Si O O Si O O O O O Si O O O O O O Si O O Si O O O Si O O O O O O Si O Si O O O Si O Si Si O Si Si Si Si Si O Si O Si O O O O Hf O Hf O O Hf O O Hf Hf Hf O Hf Hf O Hf O O O O O O O O Hf Hf O O O Hf Hf O Hf O O O O O Hf O O Hf Hf O O O Hf O O O O O Hf O O O Hf Hf O O O O Hf Hf Hf O O O O O O O O Ta O Ta O Ta O O O Sr O O Ta O Sr Sr O Sr O", "tags": "1110110010101001010011110011100110001110111001110010000001111010000001102221222211111211211112222121222122122211211222111121112111222122112121211111111111111111111111", "positions_angstrom": [[9.736, 8.766, 11.023], [6.616, -0.236, 17.568], [9.712, 7.701, 9.82], [8.092, 8.083, 7.657], [0.123, 2.49, 8.906], [5.44, 9.643, 13.193], [3.524, 4.917, 7.683], [3.116, 3.634, 6.738], [2.586, 0.798, 10.159], [4.098, 6.416, 5.191], [5.734, 5.118, 9.937], [0.769, 2.7, 5.762], [1.814, 0.14, 11.413], [2.774, 8.664, 6.161], [2.64, 6.227, 7.324], [7.491, 1.632, 9.712], [5.498, 5.743, 5.823], [0.182, 3.421, 10.21], [1.29, 6.825, 5.235], [4.812, 10.078, 5.755], [1.914, 6.958, 12.967], [4.319, 4.588, 10.505], [8.486, 5.774, 13.624], [1.249, 1.464, 12.179], [6.309, 0.128, 5.949], [5.06, 5.32, 7.33], [7.312, 8.353, 14.361], [4.456, 3.397, 11.556], [3.378, 4.426, 9.202], [6.863, 2.955, 7.392], [2.055, 2.389, 6.718], [4.989, 1.792, 8.946], [4.865, 0.005, 10.821], [10.346, 6.828, 7.576], [1.585, 2.335, 8.276], [8.13, 5.674, 8.67], [0.212, 0.921, 15.827], [8.771, 0.964, 10.422], [9.06, 1.874, 11.724], [6.619, 6.899, 5.767], [0.353, 2.498, 15.382], [10.026, 1.055, 9.386], [7.166, 7.172, 10.632], [3.594, 10.123, 8.19], [2.75, 7.057, 5.93], [7.956, 4.695, 11.259], [3.487, 5.763, 11.354], [4.525, 1.554, 13.346], [6.418, 1.572, 5.19], [9.166, 7.465, 5.335], [8.598, 9.914, 10.79], [3.431, 10.082, 6.584], [10.021, 4.987, 5.825], [7.791, 7.989, 6.05], [2.642, 0.963, 6.22], [6.151, 4.342, 5.216], [6.517, 0.387, 7.534], [2.466, 5.479, 12.612], [0.709, 9.537, 11.078], [4.042, 0.577, 9.471], [4.494, 0.194, 12.452], [9.66, 3.036, 7.745], [7.266, 5.69, 10.098], [9.029, 7.041, 8.496], [10.364, 6.546, 5.965], [6.956, 3.012, 5.759], [6.589, 1.735, 8.42], [8.534, 3.008, 5.363], [9.867, 3.431, 6.17], [8.967, 6.846, 15.954], [7.389, 4.888, 12.778], [7.341, 9.453, 5.497], [5.486, 6.991, 23.735], [7.879, 8.74, 21.728], [2.679, -0.01, 23.682], [2.942, 4.561, 16.081], [5.157, 1.741, 21.924], [9.296, -0.013, 22.213], [5.486, -0.009, 23.735], [2.629, 8.741, 21.726], [10.178, 0.253, 17.629], [5.877, 5.469, 12.833], [6.611, 3.431, 19.786], [2.628, 1.875, 19.57], [-0.037, 3.497, 18.442], [6.63, 8.74, 23.312], [10.088, 3.478, 16.381], [5.198, 3.51, 18.357], [4.044, 6.99, 22.208], [3.971, 3.543, 20.038], [2.432, 8.63, 19.5], [3.526, 8.267, 17.959], [3.402, 9.296, 15.269], [5.157, 5.24, 21.923], [2.628, 1.742, 21.726], [0.237, -0.013, 23.738], [2.628, 5.244, 21.726], [3.703, 2.219, 17.894], [7.927, 3.491, 23.687], [7.795, 5.249, 19.542], [1.382, 5.238, 23.313], [5.486, 3.492, 23.737], [-0.093, 8.739, 21.925], [4.731, 3.598, 15.685], [6.631, 5.24, 23.314], [1.382, 1.738, 23.313], [2.298, 6.494, 15.8], [6.631, 1.739, 23.314], [0.236, 3.488, 23.741], [2.677, 3.49, 23.681], [6.629, 6.955, 19.646], [3.986, 5.224, 17.928], [7.878, 1.741, 21.729], [5.105, 7.076, 18.278], [0.411, 8.277, 14.829], [2.678, 6.991, 23.684], [9.294, 6.988, 22.214], [4.045, 3.491, 22.209], [3.309, 0.006, 20.003], [9.119, 3.447, 20.12], [6.507, 5.059, 17.896], [2.519, 5.263, 19.561], [-0.094, 5.238, 21.926], [5.688, 7.387, 16.366], [3.912, 6.911, 20.084], [9.069, 7.078, 20.018], [-0.094, 1.739, 21.928], [5.016, 3.592, 13.514], [1.383, 3.583, 19.945], [0.787, 9.267, 18.368], [0.238, 6.988, 23.738], [1.383, 8.737, 23.312], [9.294, 3.488, 22.214], [9.058, 1.915, 18.086], [7.927, 6.991, 23.688], [7.928, -0.011, 23.686], [8.805, -0.028, 20.075], [7.89, 8.61, 19.663], [4.046, -0.008, 22.21], [7.866, 1.834, 19.654], [5.157, 8.741, 21.922], [7.086, 3.531, 13.66], [7.878, 5.242, 21.728], [1.393, 6.856, 19.572], [4.267, 7.416, 14.008], [3.283, 4.777, 13.866], [6.104, 9.145, 18.654], [1.228, 4.502, 12.321], [8.978, 7.545, 14.248], [9.528, 8.114, 12.468], [2.273, 7.897, 14.594], [1.942, 2.904, 15.445], [0.13, 2.923, 12.084], [5.826, 10.204, 16.16], [2.941, 10.047, 12.45], [10.196, 2.856, 13.947], [3.656, 1.111, 15.775], [6.431, 1.27, 18.232], [1.562, 4.698, 17.683], [5.4, 8.578, 14.956], [8.233, 9.793, 17.584], [7.997, 4.644, 15.951], [0.282, 6.926, 17.432], [1.012, 1.532, 18.454], [5.182, 7.662, 11.632], [9.233, 5.105, 18.198]]}, "run_times": ["melt and quench of 2 cells with the learned potential PET-MAD, 64 runs (166 atoms): 3,141 to 6,192 s each on 4 vCPUs (AMD EPYC).", "r²SCAN relaxation, 128 runs (166 atoms): 117 to 1,399 s each on 16 vCPUs (AMD EPYC, Intel Xeon).", "HSE06 single point, 4 runs (166 atoms): 472 to 750 s each on 16 vCPUs (AMD EPYC, Intel Xeon)."]}